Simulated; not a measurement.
{"formula": "Ba3Cu2Sc2O5S2", "space_group": "I4/mmm", "property": "large polarons", "method": {"name": "r²SCAN, by Fröhlich's model and Feynman's solution of it, from the band masses, the Born charges and the vibrations at Γ", "program": "dft", "known_error": "In our tests on six simple semiconductors and halides, the electrons' coupling lay within 20% of the value that follows from measurements in five (listed by Devreese, arXiv:cond-mat/0004497) and was half of it in CuCl (whose measured phonon we took from memory), and holes, edges of d or f bands and compounds of Pb, Bi or Po weren't tested."}, "notes": ["Masses are in electron masses, at the polar phonons' energy from each band edge, and α is the Fröhlich coupling. The model leaves out short-range forces, which can trap a carrier whatever its α.", "Here k is in the reciprocal vectors of the cell that is given.", "The remaining notes are on the crystal's structure and ground state.", "r²SCAN puts Cu's and Ag's filled d levels too high, so such a compound's gap is typically 0.8 to 1.5 eV too narrow, and can close."], "values": {"electron_frohlich_coupling": 1.86, "electron_polaron_binding_meV": 84, "electron_polaron_mass_m_e": 0.68, "hole_frohlich_coupling": null, "hole_polaron_binding_meV": null, "hole_polaron_mass_m_e": null, "mean_longitudinal_polar_phonon_meV": 45}, "structure": {"cell": {"a": 4.136, "c": 27.257}, "sites": [["Ba", "2a", 0, 0, 0], ["Ba", "4e", 0, 0, 0.1462], ["Cu", "4d", 0, 0.5, 0.25], ["Sc", "4e", 0, 0, 0.4272], ["O", "2b", 0, 0, 0.5], ["O", "8g", 0, 0.5, 0.0832], ["S", "4e", 0, 0, 0.2969]], "relaxed_in": "r²SCAN", "starting_structure": "a calculated one from the Open Quantum Materials Database"}, "ground_state": {"method": "r²SCAN", "program": "dft", "energy_above_hull_meV_per_atom": 27, "magnetic_order": "none"}, "notes_on_the_results": {"notes": ["ε∞ is 5.35 and ε₀ is 22.0, and 1/ε∞ − 1/ε₀, as a mean over directions, is 0.141. The longitudinal polar modes that screen most lie between 24 and 67 meV.", "Electrons, at the zone-boundary point k = (0, 0, 1): the conductivity mass is 0.47, and α uses ⟨√m⟩² = 0.51. Summed over the polar modes, α is 1.86, and with a mean phonon of 44 meV the length √(ħ/2mω) is 13.0 Å. The polaron is bound by 84.3 meV, and its mass is 0.68. By direction and band, the masses run from about 0.36 to 1.2 or more, so one mass stands for them only roughly.", "Holes, at Γ: their bands are flat in some direction, so they have no mass, and the model doesn't apply."]}, "run_times": {"this_property": ["r²SCAN DFPT Γ-point phonons, permittivity and Born charges with their ground state (14 atoms, 81 k-points, further k-points of its own for the field's response): 58 s on 16 vCPUs (Intel Xeon).", "r²SCAN single point with band energies, 2 runs (14 atoms, 49 k-points, bands at 49 k-points): 24 to 29 s each on 4 vCPUs (Intel Xeon).", "Together these used 19 vCPU-minutes."]}}